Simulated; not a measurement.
{"material": "amorphous SiO₂/largely crystalline HfO₂ with an oxide layer of 75% Li and 25% Sr", "family": "dipole layers between amorphous silica and largely crystalline hafnia", "design": {"dopant": "Sr", "codopant": "Li", "share": 75}, "added_cations_1e14_per_cm2": {"Li": 5.44, "Sr": 1.81}, "method": "Learned potentials made this structure. NEP89 quenched the two films, and PET-MAD relaxed them, and then, with every mass set to 25 u, melted the middle of the stack at 5000 K, held it at 3200 K for 4.5 ps, cooled it to 1400 K in 9 ps and then to 100 K, and relaxed it. r²SCAN at 500 eV (PAW, Γ point, dipole correction) then relaxed it for up to 12 steps, towards 0.12 eV/Å. Atoms tagged 0 stayed where the potentials put them, and those tagged 2 moved as one body. The undoped stacks' and crystalline oxides' values were calculated beforehand in the DFT code, with the same PAW files. A threshold shift is the vacuum step of a blank, which is the same stack with a layer of HfO₂, less this stack's.", "check_against_measurements": "This method missed its check: for six elements, differences between mean shifts were 0.32 V off, where 0.25 was allowed and predicting no change gives 0.44. That supports a large change's direction, and not its size. The other quantities are unchecked. No measured shift was compared for Li. Measured with Sr alone, in other stacks: the most negative of five caps of unknown dose (Kirsch et al., Applied Physics Letters, 2008), whose shifts were 0.25 to 0.6 V in size (Sivasubramani et al., VLSI Symposium 2007).", "limits": "There is no silicon channel, gate metal or fixed charge, and the layer was put at the interface by hand. The potentials have no explicit long-range electrostatics. PET-MAD's energies favour large dipoles more than r²SCAN's do, so it probably exaggerates differences between layers. The slab's free faces can set its gap. The melt's height is fixed by an assumed volume for each oxide, which the added thickness mostly repeats.", "note": "This is one small glass. Its step scatters from glass to glass by 0.6 to 1.2 V, depending on the layer, so only the mean of many is a prediction. A state's shares are as the DFT code divides it among the atoms, and another division would give other shares.", "zero_of_the_shifts": "The blank only adds HfO₂ to HfO₂, which should shift nothing, yet its vacuum step lies 0.26 ± 0.05 V from that of the stack with no layer, for an unknown cause. So the zero of these shifts is unsure by about that much, and those from the blank were mostly more negative than the measured ones.", "threshold_shift_of_all_cells_V": {"mean": -1.035, "standard_error": 0.076, "cells": 128, "mean_from_the_stack_with_no_layer": -0.77}, "r2SCAN": {"vacuum_step_hafnia_less_silica_eV": 0.637, "slab_gap_eV": 3.559, "highest_filled_state_shares": {"Si": 0.0, "O": 0.95, "Hf": 0.04, "Li": 0.0, "Sr": 0.0}, "lowest_empty_state_shares": {"Si": 0.31, "O": 0.66, "Hf": 0.0, "Li": 0.01, "Sr": 0.01}, "threshold_shift_V": -1.885, "largest_force_left_eV_per_angstrom": 0.289, "dopants": {"Li": {"effective_coordination_number": 3.15, "oxygen_bond_angstrom": 1.957, "share_of_its_oxygens_on_Si": 0.58, "share_of_its_oxygens_on_Hf": 0.63}, "Sr": {"effective_coordination_number": 4.36, "oxygen_bond_angstrom": 2.443, "share_of_its_oxygens_on_Si": 0.73, "share_of_its_oxygens_on_Hf": 0.36}}, "Si_O_Si_bridges": 42, "oxygens_on_one_Si": 12, "O_O_bonds": 0}, "structure_from_the_learned_potentials": {"cell_angstrom": [10.5, 10.5, 28.0], "elements": "Si O O O O O O Si O Si O O Si O Si Si O O O O O O O Si O Si Si Si O Si O O Si O Si O O O Si Si O O O O O O Si Si O O O O O O Si Si O O O O O Si Si O O O O Si O Si O Si Hf O O Hf O O Hf Hf Hf O O Hf O O Hf O O O O O O Hf Hf O O Hf O O O O O O O O Hf O O Hf O O Hf Hf O O Hf O O O O O O Hf O Hf O O O Hf O O O Hf Hf Hf Hf O O O O O Hf Hf Li Li Li Li O Sr Li Sr O O O Li O", "tags": "1110101010101110100110010101011000111110100101100001110011010011010000012111122211122211212122121112111211122212212212112221211112122121212122221111111111111", "positions_angstrom": [[5.748, 4.968, 12.869], [2.431, 0.112, 11.279], [3.432, 2.341, 12.358], [4.388, 4.452, 6.326], [2.073, 5.579, 11.967], [7.135, 4.186, 6.259], [5.57, 3.902, 14.072], [8.097, 5.47, 6.634], [5.788, 4.027, 11.472], [2.338, 1.19, 6.07], [7.919, 3.863, 10.207], [5.652, 2.505, 7.703], [5.544, 7.401, 9.912], [4.212, 6.377, 10.327], [1.698, 2.344, 15.278], [0.326, 8.301, 8.695], [8.517, 7.319, 14.884], [5.387, 7.601, 8.304], [7.51, 8.94, 7.237], [7.526, 2.102, 12.327], [0.024, 4.785, 13.498], [2.685, 3.723, 8.038], [7.8, 0.941, 7.828], [0.796, 6.12, 12.978], [9.202, 10.196, 5.682], [6.962, 2.853, 11.087], [0.176, 9.542, 6.013], [9.943, 4.029, 14.842], [9.549, 5.746, 5.934], [2.814, 1.672, 11.085], [10.155, 4.754, 16.298], [5.148, 8.707, 6.042], [6.307, 1.23, 8.475], [0.181, 9.492, 7.627], [1.881, 9.108, 11.138], [4.48, 5.992, 12.836], [9.593, 8.21, 9.785], [2.892, 8.084, 11.875], [7.387, 5.147, 9.37], [5.132, 10.328, 6.298], [7.045, 5.925, 13.136], [1.743, 5.409, 6.098], [5.978, 4.854, 8.54], [10.288, 6.542, 11.722], [0.517, 6.892, 7.905], [3.621, 1.896, 9.654], [3.407, 6.543, 11.768], [0.481, 6.482, 6.331], [0.49, 7.967, 5.545], [2.345, 2.781, 5.613], [3.814, 0.568, 5.753], [5.554, 8.713, 10.733], [1.649, 8.629, 9.602], [1.209, 7.193, 14.019], [2.765, 4.144, 6.468], [6.256, 7.944, 6.973], [6.929, 6.468, 10.17], [6.338, 8.45, 13.879], [8.501, 5.274, 8.21], [6.412, 1.64, 10.049], [6.557, 0.323, 5.635], [7.849, 10.387, 6.566], [7.531, 7.459, 13.602], [8.394, 8.239, 12.32], [1.267, 0.123, 5.441], [1.441, 2.464, 10.24], [5.297, 0.058, 7.924], [2.272, 2.344, 8.784], [1.971, 1.234, 7.654], [5.749, 4.013, 7.149], [7.004, 6.656, 6.354], [9.716, 8.013, 11.415], [9.94, 2.126, 22.124], [5.607, 0.843, 14.247], [7.105, 3.894, 18.844], [0.548, 5.524, 18.35], [9.782, 0.297, 18.847], [3.543, 3.875, 22.551], [2.1, 7.374, 21.029], [4.691, 5.623, 22.117], [3.209, 3.998, 17.163], [1.88, 8.941, 16.88], [2.688, 3.622, 15.044], [9.939, 5.625, 22.133], [5.94, 5.624, 20.532], [5.982, 0.373, 22.498], [0.48, 2.046, 18.494], [1.886, 3.858, 18.863], [8.791, 7.376, 22.559], [4.534, 2.502, 16.482], [8.794, 0.382, 22.559], [1.758, 0.343, 18.868], [8.792, 3.874, 22.554], [4.689, 9.121, 22.123], [0.553, 9.126, 18.387], [0.69, 9.119, 20.547], [2.473, 1.041, 14.716], [8.396, 3.722, 17.176], [9.817, 3.899, 18.668], [0.734, 3.877, 22.497], [7.12, 7.423, 18.759], [4.523, 8.784, 16.694], [4.611, 0.399, 18.413], [3.218, 9.122, 20.735], [9.867, 7.18, 18.091], [0.398, 9.099, 11.876], [3.222, 7.379, 17.322], [8.47, 2.126, 20.735], [0.734, 0.375, 22.497], [7.356, 7.376, 21.026], [8.379, 3.683, 14.983], [3.542, 7.373, 22.55], [9.941, 9.125, 22.134], [5.842, 5.648, 18.429], [8.469, 9.128, 20.748], [3.214, 5.624, 20.734], [8.395, 0.387, 17.412], [0.697, 2.124, 20.542], [4.595, 3.89, 18.648], [4.546, 5.665, 16.775], [0.688, 5.628, 20.545], [3.221, 2.122, 20.74], [5.983, 3.88, 22.498], [5.633, 2.104, 18.344], [3.543, 0.372, 22.554], [5.653, 9.15, 18.374], [1.758, 2.28, 16.91], [9.662, 9.34, 16.724], [9.598, 1.982, 16.984], [7.357, 0.376, 21.031], [1.809, 7.388, 18.927], [8.468, 5.627, 20.744], [5.982, 7.37, 22.493], [8.288, 7.56, 16.904], [7.354, 3.877, 21.025], [4.305, 2.214, 14.426], [4.689, 2.124, 22.13], [2.028, 5.698, 16.992], [5.943, 2.13, 20.547], [7.323, 5.62, 16.895], [0.733, 7.376, 22.507], [5.943, 9.12, 20.54], [2.105, 3.873, 21.025], [2.106, 0.372, 21.026], [7.206, 2.511, 14.139], [5.99, 5.17, 15.544], [0.828, 4.03, 11.35], [4.578, 4.482, 9.928], [7.112, 9.265, 16.856], [0.801, 9.341, 14.784], [3.055, 0.113, 17.403], [6.468, 10.228, 12.26], [7.076, 0.354, 18.938], [0.241, 2.582, 14.651], [4.562, 7.343, 18.813], [5.664, 9.495, 15.283], [7.128, 2.045, 16.959]]}, "structure_after_r2SCAN": {"cell_angstrom": [10.5, 10.5, 28.0], "elements": "Si O O O O O O Si O Si O O Si O Si Si O O O O O O O Si O Si Si Si O Si O O Si O Si O O O Si Si O O O O O O Si Si O O O O O O Si Si O O O O O Si Si O O O O Si O Si O Si Hf O O Hf O O Hf Hf Hf O O Hf O O Hf O O O O O O Hf Hf O O Hf O O O O O O O O Hf O O Hf O O Hf Hf O O Hf O O O O O O Hf O Hf O O O Hf O O O Hf Hf Hf Hf O O O O O Hf Hf Li Li Li Li O Sr Li Sr O O O Li O", "tags": "1110101010101110100110010101011000111110100101100001110011010011010000012111122211122211212122121112111211122212212212112221211112122121212122221111111111111", "positions_angstrom": [[5.747, 4.836, 12.814], [2.504, 0.051, 11.255], [3.203, 2.368, 12.337], [4.388, 4.452, 6.326], [2.15, 5.486, 12.005], [7.135, 4.186, 6.259], [5.525, 3.756, 13.995], [8.097, 5.47, 6.634], [5.747, 3.91, 11.42], [2.338, 1.19, 6.07], [7.891, 3.81, 10.17], [5.652, 2.505, 7.703], [5.533, 7.348, 9.905], [4.226, 6.31, 10.316], [1.661, 2.124, 15.135], [0.326, 8.301, 8.695], [8.513, 7.128, 14.766], [5.387, 7.601, 8.304], [7.51, 8.94, 7.237], [7.55, 2.02, 12.281], [0.091, 4.643, 13.416], [2.685, 3.723, 8.038], [7.8, 0.941, 7.828], [0.762, 6.004, 12.845], [9.202, 10.196, 5.682], [6.974, 2.79, 11.062], [0.176, 9.542, 6.013], [9.931, 3.851, 14.699], [9.549, 5.746, 5.934], [2.695, 1.644, 11.027], [10.141, 4.533, 16.169], [5.148, 8.707, 6.042], [6.307, 1.23, 8.475], [0.181, 9.492, 7.627], [1.916, 9.062, 11.124], [4.512, 5.903, 12.818], [9.582, 8.236, 9.757], [2.906, 8.016, 11.858], [7.391, 5.119, 9.372], [5.132, 10.328, 6.298], [7.069, 5.763, 13.015], [1.743, 5.409, 6.098], [5.978, 4.854, 8.54], [10.327, 6.478, 11.578], [0.517, 6.892, 7.905], [3.637, 1.975, 9.684], [3.436, 6.483, 11.765], [0.481, 6.482, 6.331], [0.49, 7.967, 5.545], [2.345, 2.781, 5.613], [3.814, 0.568, 5.753], [5.521, 8.664, 10.72], [1.661, 8.603, 9.586], [1.132, 7.078, 13.907], [2.765, 4.144, 6.468], [6.256, 7.944, 6.973], [6.933, 6.446, 10.16], [6.326, 8.274, 13.748], [8.501, 5.274, 8.21], [6.41, 1.578, 10.043], [6.557, 0.323, 5.635], [7.849, 10.387, 6.566], [7.532, 7.295, 13.502], [8.419, 8.126, 12.266], [1.267, 0.123, 5.441], [1.367, 2.256, 10.148], [5.297, 0.058, 7.924], [2.272, 2.344, 8.784], [1.971, 1.234, 7.654], [5.749, 4.013, 7.149], [7.004, 6.656, 6.354], [9.751, 7.959, 11.368], [9.884, 1.9, 21.955], [5.635, 0.704, 14.089], [7.053, 3.668, 18.667], [0.496, 5.298, 18.198], [9.724, 0.084, 18.69], [3.486, 3.649, 22.382], [2.043, 7.148, 20.86], [4.634, 5.397, 21.948], [3.158, 3.797, 17.05], [1.827, 8.725, 16.723], [2.618, 3.431, 14.832], [9.882, 5.399, 21.964], [5.884, 5.398, 20.363], [5.926, 0.147, 22.329], [0.423, 1.815, 18.334], [1.834, 3.641, 18.697], [8.734, 7.15, 22.39], [4.475, 2.299, 16.328], [8.737, 0.156, 22.39], [1.709, 0.127, 18.68], [8.735, 3.648, 22.385], [4.632, 8.895, 21.954], [0.508, 8.907, 18.233], [0.633, 8.893, 20.378], [2.463, 0.831, 14.593], [8.355, 3.503, 17.017], [9.759, 3.669, 18.508], [0.677, 3.651, 22.328], [7.07, 7.204, 18.588], [4.466, 8.571, 16.535], [4.565, 0.19, 18.227], [3.161, 8.896, 20.566], [9.821, 6.955, 17.95], [0.423, 9.049, 11.85], [3.169, 7.16, 17.167], [8.413, 1.901, 20.566], [0.677, 0.149, 22.328], [7.299, 7.15, 20.856], [8.371, 3.506, 14.821], [3.485, 7.147, 22.38], [9.884, 8.899, 21.965], [5.8, 5.431, 18.275], [8.412, 8.902, 20.579], [3.158, 5.398, 20.565], [8.349, 0.169, 17.256], [0.64, 1.898, 20.372], [4.543, 3.672, 18.503], [4.501, 5.443, 16.624], [0.632, 5.402, 20.376], [3.164, 1.896, 20.571], [5.926, 3.654, 22.328], [5.599, 1.879, 18.201], [3.486, 0.146, 22.384], [5.6, 8.936, 18.213], [1.713, 2.1, 16.748], [9.613, 9.12, 16.583], [9.562, 1.751, 16.8], [7.3, 0.151, 20.862], [1.761, 7.169, 18.755], [8.411, 5.401, 20.575], [5.925, 7.144, 22.324], [8.251, 7.344, 16.781], [7.297, 3.651, 20.856], [4.308, 2.017, 14.35], [4.632, 1.898, 21.961], [1.983, 5.475, 16.836], [5.886, 1.904, 20.378], [7.283, 5.404, 16.734], [0.676, 7.15, 22.338], [5.886, 8.894, 20.371], [2.048, 3.647, 20.856], [2.049, 0.147, 20.857], [7.191, 2.3, 14.083], [5.921, 5.007, 15.446], [2.116, 3.792, 13.031], [4.521, 4.371, 9.895], [7.062, 9.046, 16.694], [0.744, 9.2, 14.67], [3.012, -0.158, 17.231], [6.584, 10.111, 12.18], [7.018, 0.145, 18.765], [0.232, 2.396, 14.454], [4.515, 7.126, 18.647], [5.63, 9.243, 15.166], [7.078, 1.83, 16.778]]}, "run_times": ["melt and quench of 2 cells with the learned potential PET-MAD, 64 runs (157 atoms): 3,216 to 5,076 s each on 4 vCPUs (AMD EPYC).", "r²SCAN relaxation, 128 runs (157 atoms): 80 to 782 s each on 16 vCPUs (AMD EPYC, Intel Xeon).", "HSE06 single point, 4 runs (157 atoms): 375 to 654 s each on 16 vCPUs (AMD EPYC)."]}